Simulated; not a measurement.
{"formula": "C5H8N4O", "space_group": "P2_1/c", "property": "spin–orbit splittings at the band edges", "method": {"name": "r²SCAN with spin–orbit coupling", "program": "dft", "known_error": "In our tests on 11 semiconductors with no atom heavier than tellurium, r²SCAN's split-off energies were typically 5% under the measured ones (in Carrier and Wei, arXiv:cond-mat/0403409), while its gaps are usually too narrow, and its spin splittings have had only one test against measurement (Sakano et al., arXiv:1205.3005)."}, "notes": ["The bands, and so the gap, were made self-consistent with spin–orbit coupling, with no atom moved.", "The crystal has an inversion, which with time reversal keeps every level twofold, so no band's spins are split.", "Coordinates of k are in the reciprocal axes of the conventional cell.", "The remaining notes are on the crystal's structure and ground state.", "In a crystal of molecules, the gap in r²SCAN+rVV10 was typically 35 to 45% narrower than by G₀W₀ in our tests."], "values": {"r²SCAN_gap_without_the_coupling_eV": 4.18, "r²SCAN_gap_with_the_coupling_eV": 4.18, "valence_top_at": "near k = (0.02, 0, −0.29)", "conduction_bottom_at": "near k = (0.33, 0, 0.17)", "valence_spin_splitting_meV": 0, "valence_spin_splitting_coefficient_α_eV_Å": 0, "conduction_spin_splitting_meV": 0, "conduction_spin_splitting_coefficient_α_eV_Å": 0}, "structure": {"cell": {"a": 5.833, "b": 12.454, "c": 9.876, "beta": 112.5}, "sites": [["C", "4e", 0.01, 0.0267, 0.2132], ["C", "4e", 0.2195, 0.7363, 0.6103], ["C", "4e", 0.4349, 0.6679, 0.6381], ["C", "4e", 0.4639, 0.1178, 0.7258], ["C", "4e", 0.4669, 0.1477, 0.968], ["H", "4e", 0.0296, 0.167, 0.5381], ["H", "4e", 0.1277, 0.5308, 0.2377], ["H", "4e", 0.0755, 0.5491, 0.4018], ["H", "4e", 0.0855, 0.5539, 0.7229], ["H", "4e", 0.1254, 0.175, 0.3025], ["H", "4e", 0.1931, 0.7172, 0.9024], ["H", "4e", 0.3129, 0.1188, 0.2255], ["H", "4e", 0.3216, 0.0777, 0.3912], ["O", "4e", 0.1212, 0.7423, 0.7029], ["N", "4e", 0.1315, 0.7075, 0.9851], ["N", "4e", 0.2104, 0.1047, 0.289], ["N", "4e", 0.3815, 0.077, 0.6107], ["N", "4e", 0.3934, 0.1324, 0.0604]], "relaxed_in": "r²SCAN+rVV10", "starting_structure": "a measured one from the Crystallography Open Database"}, "ground_state": {"method": "r²SCAN+rVV10", "program": "dft", "energy_above_hull_meV_per_atom": 177, "magnetic_order": "none"}, "notes_on_the_results": {"notes": ["Without the coupling, neither edge is a threefold level that lies clear of the other bands, so no split-off energy is given."]}, "run_times": {"this_property": ["r²SCAN single point, 2 runs (72 atoms): 13 s (20 k-points) and 24 s (60 k-points) on 16 vCPUs (Intel Xeon).", "r²SCAN single point with band energies, 2 runs (72 atoms, 20 k-points): 25 s (bands at 33 k-points) and 48 s (bands at 65 k-points) on 16 vCPUs (Intel Xeon).", "r²SCAN+SOC single point with band energies (72 atoms, 20 k-points, with a search for the band edges over many further k-points): 64 s on 16 vCPUs (Intel Xeon).", "Together these used 46 vCPU-minutes."]}}